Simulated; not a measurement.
{"formula": "K4Cu3MgF12", "space_group": "Cmmm", "property": "relaxed structure and formation energy", "method": {"name": "r²SCAN+U (U = 3 eV on Cu)", "program": "dft", "known_error": "On oxides, oxysalts and halides of mono- and divalent Cu in our tests, each left out of the fit of its elements' energies, it missed measured formation enthalpies by 0.02 eV per atom on average. Its competing phases and elements may have used any of our builds. Put on one zero, their energies agreed within 0.13 meV per atom in nine of ten, but about one magnetic run in fifty ended in another state."}, "notes": ["A learned potential took the relaxation's first steps, and DFT finished it. No distortion of lower symmetry was looked for, except any that an order of spins or orbitals brings, so the crystal may be unstable against one.", "The hull is built from a list of measured and predicted phases of these elements, in the same method. Most of those were relaxed by a learned potential and then loosely by DFT, which in a few left the potential's cell as it was.", "The energies of the metals with a U, and of O₂, F₂ and Cl₂, each have a shift that is fitted to measured formation enthalpies.", "A label such as Cu1 counts that element's sites, in the structure's order.", "The formation energy is relative to bcc K, Cu's fitted energy, hcp Mg and F₂'s fitted energy.", "The relaxed crystal is itself among the listed phases, one from the Materials Project.", "In our tests on five chlorides and bromides, the gap in r²SCAN with a U was up to 1.5 eV too narrow. We have tested no fluoride, whose gap may be several eV too narrow.", "r²SCAN+U can choose the wrong magnetic order, or give one to a crystal that really has none."], "caution": "Some of these results are doubtful; see the notes after them.", "values": {"formation_energy_eV_per_atom": -2.686, "energy_above_hull_meV_per_atom": 24, "band_gap_eV": 1.84, "density_g_per_cm3": 3.84, "volume_Å3_per_atom": 12.96, "magnetic_order": "antiferromagnetic", "kind_of_order_is_decided_in_this_method": true, "net_moment_μB_per_formula_unit": 0.0, "dimensions_of_bonding": 3, "is_polar": false, "nearest_neighbours_Å": {"Cu–F": 1.93, "Mg–F": 1.94, "K–F": 2.77}, "neighbours": {"K": "12 F at 2.77 to 2.92 Å [KF₁₂ cuboctahedron]", "Cu1": "6 F (2 at 1.93, 2 at 1.94 and 2 at 2.18 Å) [CuF₆ octahedron, uneven bonds]", "Cu2": "6 F (2 at 1.94, 1 at 2.02 and 3 at 2.08 Å) [CuF₆ octahedron]", "Mg": "6 F (2 at 1.94, 2 at 1.97 and 2 at 2.00 Å) [MgF₆ octahedron]", "F1": "2 Mg at 1.94 Å (180° apart) and 4 K at 2.85 Å", "F2, F3, F5 and F7": "2 Cu at 1.93 to 2.08 Å (178 to 180° apart) and 4 K at 2.82 to 2.92 Å", "F4 and F6": "1 Mg at 1.97 to 2.00 Å, 1 Cu at 2.02 to 2.18 Å and 4 K at 2.77 to 2.83 Å"}, "shortest_distances_of_other_pairs_Å": {"K–Mg": 3.45, "K–Cu": 3.47, "K–K": 3.88, "Cu–Cu": 3.88, "Mg–Mg": 3.88}, "lowest_mixture_of_other_formulas": [{"formula": "KCuF3", "space_group": "I4/mcm", "share_of_atoms": 0.75, "formation_energy_eV_per_atom": -2.417, "structure_is_from": "the Materials Project"}, {"formula": "KMgF3", "space_group": "Pm-3m", "share_of_atoms": 0.25, "formation_energy_eV_per_atom": -3.59, "structure_is_from": "the Materials Project"}], "energy_above_that_mixture_meV_per_atom": 24}, "structure": {"cell": {"a": 8.318, "b": 16.063, "c": 3.881}, "sites": [["K", "8p", 0.2527, 0.3772, 0], ["Cu", "2c", 0.5, 0, 0.5], ["Cu", "4j", 0, 0.2505, 0.5], ["Mg", "2d", 0, 0, 0.5], ["F", "2a", 0, 0, 0], ["F", "2b", 0.5, 0, 0], ["F", "4f", 0.25, 0.25, 0.5], ["F", "4h", 0.2373, 0, 0.5], ["F", "4i", 0, 0.2523, 0], ["F", "4j", 0, 0.1245, 0.5], ["F", "4j", 0, 0.3798, 0.5]], "relaxed_in": "r²SCAN+U (U = 3 eV on Cu)", "before_relaxation": {"source": "a calculated one from the Materials Project", "space_group": "Cmmm", "cell": {"a": 8.101, "b": 16.281, "c": 4.102}, "sites": [["K", "8p", 0.2479, 0.374, 0], ["Cu", "2c", 0.5, 0, 0.5], ["Cu", "4j", 0, 0.2493, 0.5], ["Mg", "2d", 0, 0, 0.5], ["F", "2a", 0, 0, 0], ["F", "2b", 0.5, 0, 0], ["F", "4f", 0.25, 0.25, 0.5], ["F", "4h", 0.2501, 0, 0.5], ["F", "4i", 0, 0.2494, 0], ["F", "4j", 0, 0.1234, 0.5], ["F", "4j", 0, 0.3724, 0.5]]}}, "notes_on_the_results": {"notes": ["Through its 6 F, Cu1 shares corners with 4 Cu (Cu–F–Cu 180°) and 2 Mg. Through its 6 F, Cu2 shares corners with 5 Cu (Cu–F–Cu 178 to 180°) and 1 Mg. Through its 6 F, Mg shares corners with 4 Cu and 2 Mg (Mg–F–Mg 180°). That count leaves out K.", "Another structure of this formula, one from the Materials Project in space group Im-3, lies 18 meV per atom below the crystal. That structure has a formation energy of −2.703 eV per atom and 13.1 Å³ per atom, and is listed with 20 atoms in its primitive cell. On its own mesh of k-points, that structure's gap is 2.6 eV in r²SCAN+U (a full calculation may find another magnetic order, and a gap that differs by about 1 eV).", "Occupations of the d shells' natural orbitals, out of 1 for each spin, with U = 3 eV on Cu: Cu1, majority 1.00 × 3, 0.99 × 2 and minority 1.00 × 3, 0.99, 0.20; Cu2, majority 1.00 × 3, 0.99 × 2 and minority 1.00 × 3, 0.99, 0.18.", "The electrons with a U may settle in several states, and this is the lowest that a search found in this cell.", "Whether the band gap is direct is left open, since the calculated cell, of 40 atoms, is nearly 8 copies of a smaller one, whose bands it folds together."]}, "run_times": {"relaxation_and_ground_state": ["r²SCAN+U single point, 17 runs: from 5 s (20 atoms, 24 k-points, light settings) to 64 s (40 atoms, 16 k-points, spin-polarised, light settings) on 4 vCPUs, summing to 8.1 min.", "r²SCAN+U single point, 6 runs (spin-polarised): from 13 s (40 atoms, 24 k-points, light settings) to 41 s (40 atoms, 90 k-points) on 16 vCPUs, summing to 2.3 min.", "r²SCAN+U search for the lowest filling of the orbitals, 2 runs (spin-polarised, light settings): 53 s (40 atoms, 6 k-points) and 6.3 min (20 atoms, 12 k-points) on 4 vCPUs (Intel Xeon).", "r²SCAN+U relaxation, 2 runs (spin-polarised): 27 s (20 atoms, 72 k-points, 7 steps) and 32 s (40 atoms, 16 k-points, 8 steps) on 16 vCPUs (Intel Xeon).", "r²SCAN+U single point with band energies, 2 runs (40 atoms, 90 k-points, spin-polarised): 39 s (bands at 8 k-points) and 95 s (bands at 49 k-points) on 16 vCPUs (Intel Xeon).", "Together these used 2.5 vCPU-hours."]}}